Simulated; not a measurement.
{"formula": "PtSeO3", "space_group": "P2_1/m", "property": "one free layer's structure and bands, and the energy to peel it off the crystal", "method": {"name": "r²SCAN+rVV10, with HSE06 for the gap that is marked so", "program": "dft", "known_error": "In our tests its exfoliation energies lay within the wide scatter of measurements for three crystals and 35% under the one measurement for a fourth, the gaps of 11 monolayers were on average a fifth narrower than tunnelling spectra give on a substrate (which itself narrows them), and the ionisation energies of three dichalcogenides were within 0.15 eV of the usual values on a substrate, so that with the narrow gaps their affinities came out 0.4 to 0.6 eV too large, while wide-gap BN's ionisation energy was 1.5 eV too small. Those tests were all without HSE06."}, "notes": ["Energies are for each Å² that the layer has in the crystal.", "X lies along the layer's a, and Y along its b.", "The layer's other figures leave out spin–orbit coupling.", "The shortest contact between the crystal's layers is Se–O.", "The layer was relaxed with about 14 Å of vacuum between its images, keeping its symmetry, and wasn't tested for distortions or unstable vibrations. Its cell is converged to about 0.3% by its stress, with any steps made between relaxations in fixed cells.", "The space group and the ground state are the bulk crystal's, as are the sizes of the errors in the later notes, though their warnings about the method hold for the layer too.", "The remaining notes are on the crystal's structure and ground state.", "In our tests on compounds of Rh, Ir, Pd, Pt or Au with oxygen or a halogen, the gap in r²SCAN+rVV10 was typically 30 to 50% narrower than HSE06's, which may itself be too wide."], "caution": "Some of these results are doubtful; see the notes after them.", "structure": {"free_layer": {"layer_group_in_its_standard_setting": "p2_1/m11", "cell": {"a": 4.012, "b": 6.453, "gamma": 90.0}, "columns": ["element", "x", "y", "height_Å"], "atoms": [["Pt", 0.0, 0.0, 0.0], ["Pt", 0.0, 0.5, 0.0], ["Se", 0.4988, 0.25, -1.958], ["Se", 0.5012, 0.75, 1.958], ["O", 0.2559, 0.0401, -1.714], ["O", 0.2559, 0.4598, -1.714], ["O", 0.7144, 0.25, -0.355], ["O", 0.2856, 0.75, 0.355], ["O", 0.7441, 0.5402, 1.714], ["O", 0.7441, 0.9598, 1.714]], "relaxed_in": "r²SCAN+rVV10"}, "bulk_crystal": {"cell": {"a": 4.091, "b": 6.773, "c": 5.256, "beta": 88.07}, "sites": [["Pt", "2a", 0, 0, 0], ["Se", "2e", 0.4951, 0.25, 0.6421], ["O", "2e", 0.2632, 0.25, 0.9481], ["O", "4f", 0.2672, 0.551, 0.3053]], "relaxed_in": "r²SCAN+rVV10", "starting_structure": "a calculated one from the Alexandria database"}}, "values": {"exfoliation_energy_meV_per_Å2": 26.6, "exfoliation_energy_meV_per_atom": 74, "layer_band_gap_eV": 1.81, "layer_gap_is_direct": false, "layer_least_direct_gap_eV": 1.97, "layer_valence_top_at": "X", "layer_conduction_bottom_at": "a point 0.8 of the way from Γ to Y", "layer_band_gap_hse06_eV": 3.0, "layer_band_gap_with_spin_orbit_eV": 1.68, "layer_ionisation_energy_eV": 5.07, "layer_electron_affinity_eV": 3.26, "layer_magnetic_order": "none", "layer_thickness_between_outermost_nuclei_Å": 3.92, "layer_strain_when_freed_percent": {"least": -4.7, "greatest": -1.9}, "layer_spacing_in_the_crystal_Å": 5.25, "shortest_contact_between_layers_Å": 2.88}, "ground_state": {"method": "r²SCAN+rVV10", "program": "dft", "energy_above_hull_meV_per_atom": 79, "magnetic_order": "none"}, "notes_on_the_results": {"notes": ["Where the edges lie is less sure than the gap, since other valleys may come close.", "In HSE06, by the DFT code, at the same positions and without spin–orbit coupling, the layer's gap is 3.00 eV, indirect by 0.20 eV. The crystal's gap in HSE06 is 3.30 eV.", "In the DFT code's r²SCAN+rVV10, the layer's gap is 1.68 eV with spin–orbit coupling and 1.81 eV without."]}, "run_times": {"this_property": ["r²SCAN+rVV10 single point, 9 runs (10 atoms): from 13 s (18 k-points, cell with vacuum) to 19 s (144 k-points) on 4 vCPUs (AMD EPYC), summing to 2.4 min.", "r²SCAN+rVV10 relaxation in a fixed cell, 6 runs (10 atoms, 24 k-points, cell with vacuum): from 8 s (6 steps) to 13 s (7 steps) on 16 vCPUs (AMD EPYC), summing to 65 s.", "r²SCAN+rVV10 single point with band energies, 4 runs (10 atoms, cell with vacuum): from 8 s (20 k-points, bands at 55 k-points) to 13 s (24 k-points, bands at 55 k-points) on 16 vCPUs (AMD EPYC), summing to 45 s.", "r²SCAN+rVV10 single point with band energies (10 atoms, 24 k-points, bands at 10 k-points, cell with vacuum): 17 s on 4 vCPUs (AMD EPYC).", "HSE06 single point with band energies, 2 runs (10 atoms): 23 s (72 k-points, bands at 3 k-points) and 31 s (24 k-points, bands at 4 k-points, cell with vacuum) on 16 vCPUs (AMD EPYC).", "r²SCAN+rVV10+SOC single point with band energies, 2 runs (10 atoms, 18 k-points, cell with vacuum): 18 s (with a search for the band edges over many further k-points) and 22 s (bands at 13 k-points) on 16 vCPUs (AMD EPYC).", "Together these used 65 vCPU-minutes."]}}